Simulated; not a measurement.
{"formula": "Ca2PtRuO6", "space_group": "C2/m", "property": "magnetic moments under pressure", "method": {"name": "r²SCAN, from cells of slightly less and more volume with the shape and atoms relaxed, at 0 K", "program": "dft", "known_error": "In our tests of r²SCAN on three strongly magnetic metals, the net moment's fall with pressure was within 12% of the measured one in two of them, but three times too small in YFe₂, and in 29 crystals whose d ln m/d ln V was 1 or more, another meta-GGA found no magnetic order in half, and typically differed by a factor of two in the rest."}, "notes": ["The remaining notes are on the crystal's structure and ground state.", "The ground state's two gaps alone don't show whether spin–orbit coupling has inverted the bands.", "Without a U, r²SCAN can turn an insulating oxide or halide with moments into a metal.", "The magnetic orders were compared without spin–orbit coupling, which is strong on Ru, and can change which is lowest.", "r²SCAN can give a metal moments that are too large, or that the real one lacks, and can choose the wrong order."], "caution": "Some of these results are doubtful; see the notes after them.", "values": {"log_moment_slope_with_log_volume": 0.6, "hydrostatic_bulk_modulus_GPa": 184}, "structure": {"cell": {"a": 9.47, "b": 5.449, "c": 5.511, "beta": 125.07}, "sites": [["Ca", "4i", 0.251, 0, 0.7314], ["Pt", "2a", 0, 0, 0], ["Ru", "2d", 0, 0.5, 0.5], ["O", "4i", 0.2538, 0, 0.1445], ["O", "8j", 0.0646, 0.249, 0.3203]], "relaxed_in": "r²SCAN", "starting_structure": "a calculated one from the Alexandria database"}, "ground_state": {"method": "r²SCAN", "program": "dft", "energy_above_hull_meV_per_atom": 70, "magnetic_order": "antiferromagnetic"}, "notes_on_the_results": {"notes": ["With 2% less and more volume (steps of 0.02 in ln V), and the shape and atoms relaxed, in the same magnetic order, the pressure changes by +3.85 and −3.53 GPa, which is a bulk modulus of 184 GPa. Each 1% of volume changes a by 0.33%, b by 0.44% and c by 0.19%, and the angles too.", "The integral of the spin density's size, which is 0.22 μB per atom, changes by −1.14% when squeezed and by +1.27% when stretched, so d ln m/d ln V is 0.60.", "Spin–orbit coupling may invert the bands, and these values, which leave it out, could then be far off."]}, "run_times": {"this_property": ["r²SCAN relaxation in a fixed cell, 7 runs (20 atoms, 405 k-points, spin-polarised): from 59 s (3 steps) to 3.2 min (4 steps) on 16 vCPUs, summing to 12 min."]}}